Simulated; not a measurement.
{"formula": "SiSe2", "space_group": "Ibam", "property": "relaxed structure and ground state", "method": {"name": "SCAN", "program": "VASP 6.6.1", "in_general": "The crystal is relaxed with density functional theory in VASP, a plane-wave PAW code, using SCAN, a meta-GGA functional, with spin. DFT starts from a learned potential's guess (PET-MAD or PET-OMat) where that lies near the starting structure, and from the starting structure too where the guess goes far. A few collinear magnetic orders are tried wherever a moment survives, and the relaxation keeps the starting symmetry unless such an order lowers it. All this is at 0 K, for perfectly ordered crystals, without zero-point energy, spin–orbit coupling, a Hubbard U or long-range dispersion forces. VASP gives the energies, forces and stresses, and our own optimiser moves the atoms and the cell, with the stress corrected for the finite cutoff."}, "structure": {"cell": {"a": 6.231, "b": 9.775, "c": 5.876}, "sites": [["Si", "4a", 0, 0, 0.25], ["Se", "8j", 0.2044, 0.1222, 0]], "relaxed_in": "SCAN", "starting_structure": "a measured one from the Crystallography Open Database", "before_relaxation": {"space_group": "Ibam", "cell": {"a": 5.998, "b": 9.669, "c": 5.851}, "sites": [["Si", "4a", 0, 0, 0.25], ["Se", "8j", 0.2116, 0.1234, 0]]}}, "values": {"volume_Å3_per_atom": 29.83, "density_g_per_cm3": 3.45, "formation_energy_eV_per_atom": -0.488, "band_gap_eV": 2.27, "least_direct_gap_eV": 2.39, "magnetic_order": "none"}, "measured": ["Measured at an unlisted temperature: a = 5.998 Å, b = 9.669 Å and c = 5.851 Å (Peters and Krebs, Acta Crystallographica B 38, 1270, 1982; COD 2107125). The relaxed volume is 5.5% larger. In the measured cell, the relaxed fractional coordinates put every atom within 0.05 Å of its measured place."], "notes_on_the_results": {"notes": ["Relaxed SiSe₂: space group Ibam, 6 atoms in the primitive cell, 29.83 Å³ per atom, 3.45 g/cm³", "Neighbours: Si has 4 Se at 2.28 Å [SiSe₄ tetrahedron, angles 100 to 117°]. Se has 2 Si at 2.28 Å (80° apart). The shortest Si–Si distance is 2.94 Å.", "The strongest bonds, judged by their lengths, form chains, and the shortest contact between those is Se–Se at 3.90 Å.", "Formation energy: −0.488 eV per atom, from Si (space group Fd-3m) and trigonal Se (space group P3_121).", "Magnetism: no moments survive from a start with parallel spins.", "Band gap (SCAN): 2.27 eV, indirect, from a point near k = (0.62, 0, 0) to the zone-boundary point k = (0, 1, 0). The least direct gap is 2.39 eV, at the zone-boundary point k = (0, 1, 0). Here k is in the reciprocal axes of the conventional cell."]}, "run_times": {"this_calculation": ["VASP, SCAN single point (6 atoms, 3×3×3 k-mesh, spin-polarised, light settings): 50 s on 4 vCPUs (AMD EPYC).", "The learned potential PET-OMat, finite-difference Hessian to precondition DFT's relaxation, 2 runs (6 atoms): 8 to 10 s each on 4 vCPUs (AMD EPYC).", "VASP, SCAN relaxation, 2 runs (6 atoms): 3.1 min (3×3×3 k-mesh, 5 steps) and 3.4 min (5×5×5 k-mesh, 3 steps) on 4 vCPUs (AMD EPYC).", "VASP, SCAN single point with band energies (6 atoms, 48 k-points, bands at 88 k-points): 3.8 min on 4 vCPUs (AMD EPYC).", "Together these used 46 vCPU-minutes."]}}